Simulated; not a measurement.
{"formula": "ErFeO3", "space_group": "Pnma", "property": "refractive index and optical absorption", "method": {"name": "r²SCAN+U by independent particles, moved to HSE06's gap, without excitons, local fields, phonons or spin–orbit coupling", "program": "our DFT code", "known_error": "We have no test on magnets or with 4f electrons held in the core, and in our tests on 54 other crystals with direct gaps over 1.2 eV, it missed the refractive index measured below the gap by 3% on average."}, "notes": ["In a magnet one shift for all transitions is crude, and those within an ion's own shell, which colour many such crystals, are missing. The 4f electrons of Er are held in the core, so every transition from or to them is missing, and the real crystal can absorb light below these onsets.", "The onsets share the error of HSE06's gap. In our tests on 44 magnetic insulators of 3d metals, HSE06 missed the measured gap, mostly an edge of absorption, by 0.7 eV on average, and was usually too wide.", "Coordinates of k are in the reciprocal axes of the conventional cell.", "The remaining notes are on the crystal's structure and ground state.", "Er is calculated as trivalent, with its 4f electrons held in the core, so their moment and levels are left out. Its PAW file is pslibrary's, regenerated with an added f projector that was set by agreement with VASP.", "In our tests on oxides, the gap in r²SCAN with a U missed measured ones by 0.5 eV on average, and was about as often too wide as too narrow.", "r²SCAN+U can choose the wrong magnetic order, or give one to a crystal that really has none."], "structure": {"cell": {"a": 5.575, "b": 7.587, "c": 5.23}, "sites": [["Er", "4c", 0.0716, 0.25, 0.4789], ["Fe", "4a", 0, 0, 0], ["O", "4c", 0.4555, 0.25, 0.6194], ["O", "8d", 0.1941, 0.561, 0.6907]], "relaxed_in": "r²SCAN+U (U = 2.5 eV on Fe)", "starting_structure": "a measured one from the Crystallography Open Database"}, "values": {"refractive_index_at_long_wavelengths": 2.17, "electronic_permittivity": 4.7, "refractive_index_at_589_nm": 2.25, "refractive_index_at_589_nm_by_polarisation": {"along a": 2.28, "along b": 2.22, "along c": 2.25}, "birefringence_at_long_wavelengths": 0.052, "birefringence_at_589_nm": 0.06, "abbe_number": 19, "onset_of_direct_absorption_at_1_per_μm_eV": 3.73, "onset_above_band_gap_eV": 0.07, "onset_of_direct_absorption_at_10_per_μm_eV": 3.94, "direct_absorption_at_589_nm_per_μm": 0, "efficiency_of_an_ideal_solar_cell_0.5_μm_thick_by_direct_absorption_percent": 0.5}, "ground_state": {"method": "r²SCAN+U", "program": "our DFT code", "energy_above_hull_meV_per_atom": 0, "magnetic_order_without_4f_moments": "antiferromagnetic"}, "notes_on_the_results": {"notes": ["Every transition is moved up by 0.96 eV, which makes the least direct gap 3.66 eV, as in HSE06. That is also its band gap.", "The transition across r²SCAN+U's least direct gap, at the zone-boundary point k = (0, 0.5, 0.5), is weak: its Kane energy 2|p|²/m is 0.13 eV, as a mean over polarisations (0.00 along a, 0.37 along b and 0.03 along c). The first transition at that point whose mean Kane energy is 1 eV or more lies 1.29 eV higher.", "Some polarisation reaches 1 per μm at 3.70 eV, and at 3.87 eV all of them do, a spread of 0.17 eV. By axis, it is first reached at 3.73 eV along a, 3.70 eV along b and 3.87 eV along c.", "Up to 11 eV, the mean ε₂, smoothed, has peaks of 3.6 at 4.2 eV, 7.2 at 5.2 eV and 5.4 at 9.9 eV."]}, "run_times": {"this_property": ["Our DFT code, HSE06 single point (20 atoms, 32 k-points, spin-polarised): 2.0 min on 16 vCPUs (AMD EPYC).", "Our DFT code, r²SCAN+U single point with independent-particle optics, 2 runs (20 atoms, 200 k-points, spin-polarised): 47 s (1 k-point for the optics, 70 empty bands) and 19 min (92 empty bands) on 16 vCPUs (AMD EPYC).", "Together these used 5.7 vCPU-hours."]}}